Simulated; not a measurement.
{"material": "amorphous Al₀.₈Ca₀.₂O₁.₄ on monolayer WSe₂", "family": "amorphous insulators on monolayer channels", "design": {"channel": "WSe2", "host": "Al", "guest": "Ca", "share": 0.2, "nitrogen": 0}, "what": "one periodic stack of amorphous Al₀.₈Ca₀.₂O₁.₄ and monolayer WSe₂, with two interfaces", "formula": "Al48Ca12W12H8O88Se24", "method": "A stack is periodic, with one perfect trigonal prismatic sheet of 12 formula units between the two faces of a film of the insulator. The film was melted and quenched alone by the learned potential PET-MAD, with every mass set to 25 u, and four hydrogens on each face, which extra anions balance (two H₂O in an oxide). Restraints kept it within 21 Å, the anions apart, and each hydrogen on an anion near its face. That potential, with D3's dispersion, laid the sheet on the film and set the stack's height. Then r²SCAN+rVV10 relaxed its atoms for up to about eight steps at Γ, and r²SCAN at one other k-point lined up the sheet and the film's middle by the potentials at their atoms. The insulator's edges are medians over 6 cells of the glass alone, which PET-MAD quenched and r²SCAN relaxed. They are from PBE0 with 1/ε∞ of exact exchange, in one snapshot of PET-MAD's zero-point and 300 K vibrations. The sheet is cut from the 2H crystal, as r²SCAN+rVV10 relaxes that. Its edges are the free sheet's in HSE06, each moved as spin–orbit coupling moves r²SCAN's. The code is our DFT code, but for the crystal, the spin–orbit shifts and the glass's ε∞, which are VASP's.", "check_against_measurements": {"summary": "This method failed its check, against 20 barriers for holes by photoemission on MoS₂ and WS₂ of one or more layers. A change of insulator was 1.31 eV off (root mean square), where 0.5 was allowed and predicting no change gives 1.28. The values were 1.0 eV off, and the worst, one each of TiO₂ and ZnO, 2.5 eV. Three changes of channel on silica were 0.95 eV off, against 0.57. Six conduction edges by internal photoemission were from 0.4 eV too low to 1.4 eV too high. These figures are from before hydrogen was tethered to the anions in the melt. The channel's gap, which the barrier for electrons subtracts, is unchecked, as are the density, the permittivity and the bonds.", "properties": {}}, "caveats": ["The barriers rest on the dipoles of the film's faces, which the potential and the assumed amount of hydrogen set, and the standard errors leave that out. The potential feels no long-range field, and nothing keeps a film unpolarised. So a stack's barriers are for the film's middle, between faces whose own can differ by 2 eV. An insulator that is grown on a sheet may meet it quite differently, and its screening of the sheet's gap isn't included.", "A stack has a gap if r²SCAN gives it over 0.3 eV at its one k-point. The others are averaged in, and the mean is unsound if they are the majority.", "By our own rule, a cell is partly crystallised if its cations' strongest Bragg peak is over half a perfect crystal's. Glassy ones have 0.15 to 0.4 of it, and some lie between.", "The hybrid's gaps of these glasses can miss those of real films by about 2 eV either way. Silica's is 9.9 eV against a measured 8.9 (Afanas'ev and Stesmans, 2000).", "The quick quench leaves defects in some films, such as molecules of water, or silicon with under four anions."], "this_stack": {"electron_barrier_ev": 2.239, "hole_barrier_ev": 2.979, "r2scan_gap_at_one_k_point_ev": 2.17}, "mean_of_all_stacks": {"electron_barrier_ev": 1.99, "hole_barrier_ev": 3.234, "percent_with_a_gap": 100.0}, "partly_crystallised": false, "strongest_bragg_peak_of_the_cations": 0.202, "closest_pair_across_without_hydrogen": {"atoms": "Se–O", "angstrom": 2.77}, "hydrogens_on_no_anion": 0, "oxygens_with_two_or_more_hydrogens": 0, "quench_ps": 14.1, "structure_from_learned_potential": {"lattice_angstrom": [[11.424, 0.0, 0.0], [-5.712, 9.894, 0.0], [0.0, 0.0, 25.323]], "sites_fractional": [["W", 0.1565, 0.6378, 0.07], ["Se", 0.824, 0.3045, 0.0038], ["Se", 0.8233, 0.304, 0.1345], ["W", 0.3228, 0.9704, 0.0692], ["Se", 0.991, 0.6389, 0.0039], ["Se", 0.9896, 0.6374, 0.1356], ["W", 0.1562, 0.1369, 0.0691], ["Se", 0.8233, 0.8035, 0.0041], ["Se", 0.8245, 0.8054, 0.1363], ["W", 0.3207, 0.4679, 0.0704], ["Se", 0.989, 0.1367, 0.0034], ["Se", 0.9898, 0.1374, 0.1348], ["W", 0.4873, 0.8032, 0.0699], ["Se", 0.1578, 0.4719, 0.0039], ["Se", 0.155, 0.4704, 0.1358], ["W", 0.4891, 0.3032, 0.069], ["Se", 0.1558, 0.9699, 0.0038], ["Se", 0.1574, 0.9715, 0.1354], ["W", 0.6594, 0.6376, 0.0708], ["Se", 0.3228, 0.3044, 0.0036], ["Se", 0.322, 0.3014, 0.1348], ["W", 0.8235, 0.9701, 0.0694], ["Se", 0.4909, 0.6346, 0.0067], ["Se", 0.4893, 0.6365, 0.1347], ["W", 0.6559, 0.1377, 0.0689], ["Se", 0.3226, 0.8033, 0.0039], ["Se", 0.3222, 0.805, 0.1357], ["W", 0.8245, 0.4717, 0.0693], ["Se", 0.4895, 0.137, 0.0029], ["Se", 0.4896, 0.1373, 0.1346], ["W", 0.9901, 0.8043, 0.0701], ["Se", 0.6574, 0.472, 0.004], ["Se", 0.6568, 0.4685, 0.1347], ["W", 0.9907, 0.3047, 0.0694], ["Se", 0.6546, 0.9686, 0.0043], ["Se", 0.6552, 0.9705, 0.134], ["O", 0.5195, 0.5644, 0.7494], ["Ca", 0.8139, 0.4841, 0.3897], ["Al", 0.873, 0.7944, 0.6472], ["O", 0.4487, 0.4915, 0.8531], ["O", 0.9795, 0.0275, 0.5311], ["Al", 0.8421, 0.0823, 0.8519], ["Al", 0.0708, 0.6408, 0.6735], ["Al", 0.0481, 0.4866, 0.5701], ["Al", 0.6017, 0.7361, 0.4887], ["O", 0.5236, 0.7135, 0.6322], ["O", 0.2549, 0.2299, 0.5668], ["O", 0.5241, 0.8682, 0.2856], ["Al", 0.5855, 0.8664, 0.8848], ["O", 0.7583, 0.9459, 0.8925], ["O", 0.5899, 0.3926, 0.3305], ["O", 0.7869, 0.6539, 0.6062], ["O", 0.3631, 0.7396, 0.5516], ["Al", 0.4636, 0.4137, 0.7884], ["O", 0.0249, 0.8645, 0.8752], ["O", 0.8155, 0.0818, 0.4452], ["O", 0.9665, 0.7595, 0.5139], ["O", 0.7178, 0.6044, 0.2539], ["O", 0.4691, 0.4091, 0.2381], ["O", 0.4282, 0.2753, 0.7317], ["Al", 0.6467, 0.7359, 0.7648], ["O", 0.765, 0.6519, 0.3653], ["Al", 0.7656, 0.3332, 0.5263], ["Al", 0.9318, 0.0507, 0.6005], ["O", 0.2355, 0.575, 0.8445], ["O", 0.2968, 0.9456, 0.5555], ["Al", 0.8927, 0.729, 0.7474], ["Al", 0.2867, 0.2869, 0.7142], ["O", 0.045, 0.2166, 0.6213], ["O", 0.2685, 0.381, 0.3561], ["O", 0.5375, 0.9745, 0.8555], ["Al", 0.7101, 0.773, 0.3774], ["O", 0.1227, 0.5638, 0.7228], ["O", 0.6994, 0.4412, 0.6947], ["O", 0.5512, 0.1653, 0.6599], ["Ca", 0.4864, 0.3954, 0.5182], ["O", 0.9906, 0.4935, 0.6319], ["Al", 0.9583, 0.9091, 0.8237], ["Al", 0.5637, 0.9406, 0.7863], ["Al", 0.8582, 0.6633, 0.297], ["O", 0.794, 0.9032, 0.6305], ["Al", 0.7488, 0.06, 0.5109], ["O", 0.4943, 0.4585, 0.4238], ["O", 0.2288, 0.2919, 0.4701], ["Al", 0.8145, 0.1965, 0.7508], ["O", 0.7461, 0.7354, 0.5088], ["O", 0.984, 0.7325, 0.6854], ["Al", 0.6434, 0.3379, 0.6395], ["O", 0.9948, 0.5832, 0.4409], ["O", 0.8754, 0.8833, 0.4251], ["Al", 0.5814, 0.5172, 0.363], ["Al", 0.0951, 0.2105, 0.7814], ["O", 0.8553, 0.2364, 0.8743], ["O", 0.0176, 0.2334, 0.2909], ["Al", 0.9158, 0.8737, 0.491], ["O", 0.8926, 0.5324, 0.3075], ["Al", 0.1118, 0.9853, 0.7006], ["Al", 0.4089, 0.6252, 0.8551], ["Al", 0.8032, 0.6339, 0.5402], ["O", 0.6842, 0.3171, 0.2417], ["Ca", 0.585, 0.5491, 0.6588], ["O", 0.627, 0.8846, 0.5227], ["Al", 0.7307, 0.4366, 0.7618], ["O", 0.2806, 0.0358, 0.6873], ["O", 0.4286, 0.1801, 0.4957], ["O", 0.7313, 0.2895, 0.594], ["O", 0.505, 0.051, 0.7618], ["Ca", 0.8669, 0.3119, 0.2977], ["Ca", 0.3396, 0.6389, 0.6903], ["O", 0.413, 0.0159, 0.4253], ["Al", 0.1567, 0.1497, 0.5098], ["Al", 0.5235, 0.8186, 0.5789], ["Al", 0.3484, 0.8041, 0.2895], ["Al", 0.7493, 0.1969, 0.4186], ["O", 0.7623, 0.737, 0.7065], ["O", 0.031, 0.8991, 0.7615], ["O", 0.7127, 0.1257, 0.3536], ["O", 0.2344, 0.7447, 0.6455], ["O", 0.5897, 0.7627, 0.4235], ["Al", 0.2083, 0.3285, 0.6035], ["O", 0.1243, 0.1442, 0.7221], ["Al", 0.6252, 0.4267, 0.2641], ["O", 0.272, 0.3395, 0.7811], ["O", 0.7808, 0.3171, 0.7764], ["Al", 0.324, 0.3357, 0.4127], ["O", 0.5926, 0.8485, 0.7288], ["Al", 0.2798, 0.8688, 0.3963], ["O", 0.3105, 0.6449, 0.2594], ["O", 0.5801, 0.9559, 0.6246], ["Al", 0.8894, 0.0304, 0.3971], ["Al", 0.0707, 0.705, 0.4871], ["Al", 0.7036, 0.1346, 0.625], ["O", 0.9783, 0.8334, 0.2826], ["O", 0.2677, 0.892, 0.2703], ["O", 0.1683, 0.1022, 0.2913], ["O", 0.9152, 0.3382, 0.4054], ["O", 0.3112, 0.7651, 0.3578], ["O", 0.1696, 0.9196, 0.3671], ["O", 0.7999, 0.1694, 0.6837], ["O", 0.7346, 0.4688, 0.5169], ["O", 0.9928, 0.2798, 0.7658], ["Ca", 0.518, 0.6382, 0.2535], ["O", 0.7678, 0.0727, 0.2525], ["O", 0.2227, 0.8244, 0.4619], ["O", 0.4592, 0.7189, 0.9123], ["Ca", 0.6169, 0.1962, 0.8389], ["O", 0.7459, 0.057, 0.7927], ["O", 0.4627, 0.5926, 0.5163], ["Al", 0.1542, 0.9367, 0.2959], ["Al", 0.3152, 0.9976, 0.4886], ["O", 0.527, 0.3667, 0.6058], ["O", 0.0236, 0.9583, 0.6396], ["O", 0.2917, 0.3991, 0.665], ["O", 0.2067, 0.5335, 0.4617], ["O", 0.7816, 0.9324, 0.341], ["Ca", 0.0226, 0.3471, 0.6791], ["Al", 0.4808, 0.1921, 0.4264], ["Al", 0.1711, 0.0529, 0.4014], ["O", 0.8795, 0.5861, 0.7786], ["O", 0.6979, 0.177, 0.493], ["O", 0.993, 0.0836, 0.8283], ["Al", 0.4429, 0.1221, 0.7159], ["O", 0.651, 0.2816, 0.4155], ["O", 0.5517, 0.6433, 0.3375], ["O", 0.3375, 0.1926, 0.3951], ["O", 0.1094, 0.6524, 0.5469], ["Ca", 0.9444, 0.02, 0.2598], ["O", 0.8112, 0.1076, 0.5756], ["O", 0.5391, 0.7665, 0.8169], ["O", 0.064, 0.1179, 0.3828], ["Al", 0.2508, 0.7867, 0.5793], ["O", 0.9452, 0.393, 0.5172], ["Ca", 0.3697, 0.617, 0.3861], ["Ca", 0.3685, 0.1317, 0.6024], ["O", 0.7963, 0.7811, 0.8023], ["O", 0.1958, 0.4639, 0.5717], ["Al", 0.6473, 0.8691, 0.6633], ["Al", 0.0279, 0.4513, 0.4516], ["Al", 0.3027, 0.576, 0.5199], ["O", 0.1601, 0.0181, 0.471], ["Al", 0.6732, 0.9928, 0.3118], ["Al", 0.1458, 0.2312, 0.3248], ["O", 0.5968, 0.3858, 0.8093], ["Ca", 0.0176, 0.4922, 0.7987], ["H", 0.6149, 0.232, 0.228], ["H", 0.7072, 0.0434, 0.2227], ["H", 0.3887, 0.328, 0.2491], ["H", 0.2193, 0.5785, 0.2507], ["H", 0.5223, 0.5088, 0.8765], ["H", 0.0566, 0.9159, 0.9072], ["H", 0.8715, 0.2542, 0.9117], ["H", 0.2234, 0.6218, 0.8741]]}, "structure_after_r2scan": {"lattice_angstrom": [[11.424, 0.0, 0.0], [-5.712, 9.894, 0.0], [0.0, 0.0, 25.323]], "sites_fractional": [["W", 0.1293, 0.596, 0.0711], ["Se", 0.7956, 0.2615, 0.005], ["Se", 0.7969, 0.2628, 0.1367], ["W", 0.2957, 0.9277, 0.0711], ["Se", 0.9629, 0.5959, 0.0048], ["Se", 0.9619, 0.5952, 0.1373], ["W", 0.1294, 0.0946, 0.0707], ["Se", 0.7956, 0.7619, 0.0041], ["Se", 0.7959, 0.7629, 0.1371], ["W", 0.2939, 0.4252, 0.0716], ["Se", 0.9628, 0.095, 0.0045], ["Se", 0.9622, 0.094, 0.1363], ["W", 0.4595, 0.7603, 0.0705], ["Se", 0.1295, 0.4286, 0.0052], ["Se", 0.128, 0.4282, 0.1372], ["W", 0.4619, 0.2618, 0.071], ["Se", 0.1293, 0.9277, 0.0053], ["Se", 0.1289, 0.9278, 0.1371], ["W", 0.6304, 0.5958, 0.0707], ["Se", 0.2954, 0.2612, 0.0047], ["Se", 0.2946, 0.2592, 0.1373], ["W", 0.7957, 0.9278, 0.0701], ["Se", 0.4604, 0.5918, 0.006], ["Se", 0.4619, 0.5944, 0.1357], ["W", 0.6291, 0.0962, 0.0711], ["Se", 0.295, 0.7614, 0.0044], ["Se", 0.295, 0.762, 0.1374], ["W", 0.7966, 0.4288, 0.0706], ["Se", 0.4622, 0.0952, 0.0051], ["Se", 0.4621, 0.0953, 0.1373], ["W", 0.9615, 0.7616, 0.071], ["Se", 0.629, 0.4284, 0.0046], ["Se", 0.6304, 0.4293, 0.1358], ["W", 0.9623, 0.2616, 0.0708], ["Se", 0.6268, 0.928, 0.0057], ["Se", 0.6277, 0.9268, 0.1358], ["O", 0.5298, 0.5774, 0.7497], ["Ca", 0.8212, 0.4939, 0.3901], ["Al", 0.8805, 0.8052, 0.647], ["O", 0.4576, 0.5006, 0.8533], ["O", 0.9856, 0.0372, 0.531], ["Al", 0.8547, 0.0976, 0.8517], ["Al", 0.0781, 0.6513, 0.6734], ["Al", 0.0555, 0.4979, 0.5699], ["Al", 0.6087, 0.7468, 0.4882], ["O", 0.5303, 0.7255, 0.6328], ["O", 0.2634, 0.2416, 0.5656], ["O", 0.5257, 0.8768, 0.2865], ["Al", 0.5993, 0.8795, 0.8856], ["O", 0.7723, 0.9641, 0.8939], ["O", 0.5872, 0.3964, 0.3305], ["O", 0.7928, 0.6656, 0.6055], ["O", 0.3705, 0.7511, 0.5512], ["Al", 0.4732, 0.4255, 0.7879], ["O", 0.046, 0.8878, 0.8732], ["O", 0.8205, 0.0901, 0.4449], ["O", 0.9734, 0.77, 0.5138], ["O", 0.7164, 0.6041, 0.2534], ["O", 0.4662, 0.4089, 0.2368], ["O", 0.4371, 0.2868, 0.7317], ["Al", 0.6579, 0.7489, 0.7647], ["O", 0.7682, 0.6582, 0.3644], ["Al", 0.7733, 0.3441, 0.5259], ["Al", 0.9385, 0.0614, 0.6005], ["O", 0.2536, 0.5972, 0.8421], ["O", 0.3042, 0.9569, 0.5551], ["Al", 0.9027, 0.7408, 0.7471], ["Al", 0.2961, 0.2982, 0.7134], ["O", 0.0534, 0.2273, 0.6206], ["O", 0.2723, 0.3892, 0.3549], ["O", 0.5495, 0.9864, 0.856], ["Al", 0.715, 0.7806, 0.3767], ["O", 0.1299, 0.5748, 0.7229], ["O", 0.7084, 0.4533, 0.6944], ["O", 0.5604, 0.1776, 0.6598], ["Ca", 0.494, 0.4059, 0.518], ["O", 0.9983, 0.5042, 0.6317], ["Al", 0.9702, 0.9237, 0.8222], ["Al", 0.574, 0.9523, 0.787], ["Al", 0.859, 0.6668, 0.2959], ["O", 0.8009, 0.9144, 0.6308], ["Al", 0.756, 0.0702, 0.5108], ["O", 0.4964, 0.4674, 0.4236], ["O", 0.2287, 0.3002, 0.469], ["Al", 0.8236, 0.2079, 0.7503], ["O", 0.7533, 0.7459, 0.5076], ["O", 0.991, 0.7427, 0.6846], ["Al", 0.6521, 0.3502, 0.6391], ["O", 0.0022, 0.5937, 0.4407], ["O", 0.8824, 0.8923, 0.4242], ["Al", 0.584, 0.5237, 0.3629], ["Al", 0.1052, 0.2245, 0.7807], ["O", 0.874, 0.2553, 0.8727], ["O", 0.0206, 0.2406, 0.2898], ["Al", 0.9242, 0.8846, 0.4902], ["O", 0.8941, 0.5367, 0.3069], ["Al", 0.1207, 0.9982, 0.6998], ["Al", 0.4236, 0.6383, 0.8557], ["Al", 0.8098, 0.6448, 0.5396], ["O", 0.6787, 0.3142, 0.2423], ["Ca", 0.5926, 0.5611, 0.6587], ["O", 0.6335, 0.8949, 0.5225], ["Al", 0.7399, 0.4482, 0.7614], ["O", 0.2896, 0.0493, 0.6865], ["O", 0.4337, 0.1904, 0.4945], ["O", 0.7391, 0.3011, 0.5935], ["O", 0.5131, 0.0614, 0.7618], ["Ca", 0.8705, 0.3189, 0.2972], ["Ca", 0.3475, 0.6526, 0.6924], ["O", 0.4166, 0.0259, 0.4236], ["Al", 0.1616, 0.1599, 0.5094], ["Al", 0.5306, 0.8288, 0.579], ["Al", 0.35, 0.8104, 0.2897], ["Al", 0.7546, 0.2059, 0.4185], ["O", 0.7717, 0.7487, 0.7067], ["O", 0.0427, 0.9109, 0.7608], ["O", 0.7198, 0.1347, 0.3533], ["O", 0.2419, 0.7548, 0.6453], ["O", 0.5956, 0.7718, 0.4229], ["Al", 0.2164, 0.3398, 0.6026], ["O", 0.1332, 0.1566, 0.7215], ["Al", 0.6219, 0.4265, 0.264], ["O", 0.2817, 0.3522, 0.7802], ["O", 0.7889, 0.3278, 0.7758], ["Al", 0.326, 0.3444, 0.4123], ["O", 0.6017, 0.8606, 0.7292], ["Al", 0.2828, 0.8773, 0.3958], ["O", 0.3141, 0.65, 0.2609], ["O", 0.5873, 0.9677, 0.6242], ["Al", 0.8939, 0.0389, 0.3966], ["Al", 0.0772, 0.7151, 0.487], ["Al", 0.7118, 0.1462, 0.6246], ["O", 0.979, 0.8375, 0.2819], ["O", 0.2689, 0.8973, 0.2696], ["O", 0.1704, 0.1081, 0.2899], ["O", 0.9206, 0.3479, 0.4057], ["O", 0.3114, 0.7712, 0.3578], ["O", 0.1719, 0.9277, 0.3665], ["O", 0.8084, 0.1801, 0.6832], ["O", 0.7419, 0.4795, 0.516], ["O", 0.0021, 0.2928, 0.7651], ["Ca", 0.5162, 0.6376, 0.2537], ["O", 0.768, 0.0749, 0.2515], ["O", 0.2282, 0.8352, 0.4617], ["O", 0.4776, 0.7297, 0.9136], ["Ca", 0.6222, 0.2065, 0.8373], ["O", 0.7562, 0.0697, 0.7928], ["O", 0.4703, 0.6039, 0.5166], ["Al", 0.1554, 0.9421, 0.2953], ["Al", 0.3209, 0.0079, 0.488], ["O", 0.5351, 0.3787, 0.6057], ["O", 0.0308, 0.9693, 0.6394], ["O", 0.3001, 0.4103, 0.6643], ["O", 0.2148, 0.5457, 0.4614], ["O", 0.7857, 0.9401, 0.3406], ["Ca", 0.0323, 0.359, 0.6786], ["Al", 0.4852, 0.2023, 0.425], ["Al", 0.1741, 0.0613, 0.4009], ["O", 0.8885, 0.5976, 0.7784], ["O", 0.7049, 0.1874, 0.493], ["O", 0.0032, 0.0972, 0.827], ["Al", 0.4517, 0.1336, 0.7156], ["O", 0.656, 0.2902, 0.4147], ["O", 0.5562, 0.651, 0.337], ["O", 0.34, 0.2016, 0.3947], ["O", 0.1168, 0.6637, 0.5469], ["Ca", 0.9458, 0.0256, 0.2613], ["O", 0.8186, 0.1186, 0.5753], ["O", 0.5541, 0.7805, 0.8179], ["O", 0.0677, 0.1263, 0.3812], ["Al", 0.2585, 0.7982, 0.5792], ["O", 0.9529, 0.4044, 0.5169], ["Ca", 0.3743, 0.6261, 0.3854], ["Ca", 0.3776, 0.1435, 0.6017], ["O", 0.808, 0.7955, 0.802], ["O", 0.2031, 0.475, 0.571], ["Al", 0.6545, 0.8818, 0.6634], ["Al", 0.0355, 0.4615, 0.4513], ["Al", 0.3104, 0.5879, 0.5196], ["O", 0.1636, 0.0275, 0.4707], ["Al", 0.6764, 1.0, 0.312], ["Al", 0.1499, 0.2391, 0.3234], ["O", 0.606, 0.3971, 0.8088], ["Ca", 0.0259, 0.5021, 0.7989], ["H", 0.606, 0.2229, 0.2371], ["H", 0.7029, 0.0421, 0.2232], ["H", 0.3851, 0.3273, 0.2471], ["H", 0.2219, 0.5796, 0.256], ["H", 0.5298, 0.5146, 0.8769], ["H", 0.0174, 0.8875, 0.9088], ["H", 0.8875, 0.2715, 0.9102], ["H", 0.2463, 0.6591, 0.8663]]}, "definitions": "The barrier for holes is the channel's valence edge less the insulator's, and that for electrons is the insulator's conduction edge less the channel's. By our own rule, the glass's valence edge passes over one filled level for every 20 anions, which in oxides usually puts it 0.2 to 0.7 eV under the highest, and with nitrogen can put it further. Its conduction edge passes over up to as many empty levels that are spread over fewer than ten atoms.", "run_times": ["r²SCAN and HSE06 on the channel in our DFT code, 2 runs (3 to 12 atoms): 24 to 45 s each on 16 vCPUs (AMD EPYC, Intel Xeon).", "melt, quench and vibrations of the glass with PET-MAD, 6 runs (120 atoms): 2,624 to 3,227 s each on 4 vCPUs (AMD EPYC).", "r²SCAN relaxation of the glass in our DFT code, 6 runs (120 atoms): 98 to 275 s each on 16 vCPUs (AMD EPYC).", "levels of the glass in our DFT code, once with HSE06 and twice with dielectric-dependent PBE0, 6 runs (120 atoms): 168 to 495 s each on 16 vCPUs (AMD EPYC, Intel Xeon).", "melt and quench of the film with PET-MAD, 16 runs (156 atoms): 1,001 to 3,223 s each on 4 vCPUs (AMD EPYC, Intel Xeon).", "relaxation of the sheet on the film with PET-MAD and D3, 16 runs (192 atoms): 408 to 915 s each on 4 vCPUs (AMD EPYC, Intel Xeon).", "r²SCAN+rVV10 relaxation of the stack in our DFT code, 16 runs (192 atoms): 63 to 142 s each on 16 vCPUs (AMD EPYC, Intel Xeon)."]}